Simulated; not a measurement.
{"formula": "Cs2Mg(H2P2O7)2·2H2O", "space_group": "P-1", "property": "band gap", "method": {"name": "HSE06, without phonons or spin–orbit coupling, but for the values that name the coupling", "program": "dft"}, "notes": ["Coordinates of k are in the reciprocal axes of the conventional cell."], "structure": {"cell": {"a": 7.057, "b": 7.459, "c": 7.98, "alpha": 83.64, "beta": 68.87, "gamma": 87.53}, "sites": [["Cs", "2i", 0.4099, 0.795, 0.2207], ["Mg", "1a", 0, 0, 0], ["H", "2i", 0.1164, 0.1952, 0.6553], ["H", "2i", 0.1271, 0.3226, 0.7971], ["H", "2i", 0.2224, 0.471, 0.0489], ["H", "2i", 0.3995, 0.2498, 0.4041], ["P", "2i", 0.1277, 0.2457, 0.2612], ["P", "2i", 0.2732, 0.6958, 0.7532], ["O", "2i", 0.0797, 0.2054, 0.784], ["O", "2i", 0.1136, 0.7233, 0.6482], ["O", "2i", 0.1665, 0.1219, 0.1162], ["O", "2i", 0.1977, 0.1819, 0.4144], ["O", "2i", 0.2228, 0.4356, 0.1764], ["O", "2i", 0.2374, 0.5095, 0.854], ["O", "2i", 0.2557, 0.8487, 0.8651], ["O", "2i", 0.473, 0.7031, 0.5839]], "relaxed_in": "r²SCAN", "starting_structure": "a measured one from the Crystallography Open Database"}, "values": {"band_gap_eV": 7.3, "gap_type": "indirect, but nearly direct", "valence_top_at": "zone-boundary point k = (0, 0.5, 0.5)", "conduction_bottom_at": "Γ", "least_direct_gap_eV": 7.32, "least_direct_gap_at": "Γ", "band_gap_with_spin_orbit_eV": 7.3}, "ground_state": {"method": "r²SCAN", "program": "dft", "energy_above_hull_meV_per_atom": 0, "band_gap_eV": 6.15, "magnetic_order": "none"}, "notes_on_the_results": {"notes": ["Spin–orbit coupling doesn't change the gap in r²SCAN on this structure, and so is taken not to change HSE06's."], "on_the_method": {"known_error": "In our tests on 19 crystals other than halides to which it gave over 6 eV, HSE06 missed the measured gap, mostly an edge of absorption, by 0.65 eV on average, and was usually too narrow."}}, "run_times": {"this_property": ["HSE06 single point with band energies (31 atoms, 18 k-points, bands at 6 k-points): 29 s on 16 vCPUs (AMD EPYC).", "r²SCAN+SOC single point with band energies (31 atoms, 36 k-points, with a search for the band edges over many further k-points): 30 s on 16 vCPUs (AMD EPYC).", "Together these used 16 vCPU-minutes.", "Of these, the runs added for a study of the band edges with spin–orbit coupling (methods run: r²SCAN+SOC) used 8.0 vCPU-minutes.", "A calculation may also rest on runs that weren't added for it."]}}